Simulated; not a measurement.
{"material": "amorphous Sb₁₉As₁₂Te₃₈Se₃₁", "nominal_atomic_percent": {"As": 12.0, "Sb": 19.0, "Se": 31.0, "Te": 38.0}, "how_its_cells_were_made": "A learned potential (a NEP) cooled 6 melts of about 100 atoms (starting temperature 1200 K) at 0.7 K/ps, under 0.3 GPa, and another, PET-MAD, annealed them. VASP, in r²SCAN+rVV10 without spin, then relaxed each glass's atoms and volume at 0 K. The melts were cooled under a load, which was chosen to bring six trial glasses near their measured densities. So fast a quench leaves more disorder than a real glass has, and the composition may really crystallise or unmix.", "cell": "Number 1 of 6. One cell's values scatter about the glass's.", "atoms_in_the_cell": {"As": 12, "Sb": 18, "Se": 30, "Te": 37}, "structure": {"method": "A learned potential's quench, last relaxed in r²SCAN+rVV10 by our DFT code.", "cubic_cell_side_angstrom": 14.734, "positions_angstrom": {"As": [[8.41, 5.23, 11.51], [1.23, 8.08, 14.43], [13.33, 10.15, 2.53], [2.76, 9.42, 1.11], [10.87, 2.43, 13.64], [5.66, 2.93, 11.58], [8.55, 4.34, 9.17], [8.91, 7.59, 10.91], [7.32, 10.29, 9.62], [11.1, 13.64, 11.43], [3.39, 12.74, 14.21], [10.78, 7.42, 14.22]], "Sb": [[8.98, 1.28, 1.74], [12.54, 12.0, 8.29], [7.11, 4.65, 5.2], [12.74, 12.44, 14.32], [1.14, 5.28, 11.21], [11.25, 5.67, 6.61], [4.12, 4.97, 14.39], [4.4, 2.94, 3.57], [1.27, 5.64, 7.56], [7.97, 7.31, 2.3], [1.85, 1.74, 0.12], [0.86, 11.06, 5.38], [4.11, 1.18, 7.12], [6.79, 10.4, 0.35], [5.28, 12.85, 11.11], [6.36, 13.68, 3.13], [14.43, 8.94, 9.22], [2.11, 14.47, 3.54]], "Se": [[0.26, 0.71, 1.92], [6.61, 8.2, 10.54], [2.98, 7.05, 13.11], [9.04, 8.63, 13.09], [10.36, 12.27, 13.24], [13.08, 9.9, 13.86], [7.59, 11.62, 11.61], [5.13, 14.18, 13.44], [3.47, 3.24, 12.49], [6.09, 7.16, 4.6], [13.13, 10.4, 4.95], [12.12, 12.2, 2.12], [5.99, 5.3, 11.44], [2.26, 1.92, 4.95], [8.33, 13.59, 1.36], [0.58, 11.26, 8.01], [5.34, 11.43, 2.34], [14.2, 7.49, 7.1], [0.39, 13.63, 5.38], [11.9, 9.58, 9.07], [2.42, 6.9, 9.52], [6.2, 1.89, 5.23], [2.22, 4.19, 1.25], [14.66, 4.07, 9.12], [4.05, 3.62, 8.22], [13.29, 12.76, 10.7], [5.09, 10.88, 8.9], [5.91, 8.0, 0.74], [11.31, 0.85, 0.71], [6.71, 4.51, 2.64]], "Te": [[0.79, 10.13, 12.83], [9.06, 1.43, 11.98], [4.66, 0.9, 1.59], [7.07, 2.3, 13.75], [9.6, 1.1, 4.75], [14.46, 3.38, 13.79], [10.58, 7.85, 4.38], [6.6, 12.86, 7.22], [8.76, 6.54, 7.67], [7.18, 10.29, 5.28], [0.43, 7.35, 3.82], [10.47, 0.97, 8.64], [1.02, 11.2, 2.0], [9.41, 5.51, 0.63], [11.49, 5.67, 12.35], [1.92, 1.16, 9.29], [13.29, 0.62, 8.53], [11.14, 3.94, 9.05], [13.43, 2.15, 6.22], [1.3, 13.82, 12.92], [4.43, 5.15, 6.15], [5.52, 8.59, 6.72], [10.34, 4.22, 4.21], [13.32, 6.26, 2.03], [9.2, 9.85, 1.81], [2.21, 13.37, 10.34], [12.91, 1.75, 12.16], [6.43, 0.41, 8.91], [9.68, 9.62, 6.31], [13.75, 7.17, 11.77], [3.92, 10.71, 12.61], [9.8, 12.92, 9.19], [12.84, 3.77, 3.03], [4.27, 12.95, 5.68], [8.86, 13.14, 5.21], [2.98, 7.45, 2.84], [12.34, 0.23, 4.61]]}}, "density": {"method": "The volume that VASP's r²SCAN+rVV10 gave after the learned potential's quench.", "known_error": "It was about 4% under the measured density in 32 chalcogenide glasses and films.", "g_per_cm3": 5.29}, "thermal_conductivity": {"method": "Calculated by the harmonic theory of Allen and Feldman, in r²SCAN+rVV10 without spin, by our plane-wave PAW DFT code. That relaxed the cell's atoms again at its volume, to 0.003 eV/Å, and found its force constants by perturbation theory, at 300 eV and Γ. They were interpolated to 4×4×4 wavevectors. The long-ranged forces of the Born charges are left out in this cell, where the filled and empty levels at that k-point, which may be a defect's, lie within 0.5 eV, and the levels there are smeared by 0.05 eV. A mode's diffusivity sums its couplings to the others by the heat flux, and we gave that sum's delta function a Gaussian's standard deviation of 0.31 meV, which is four spacings of the lower half of the modes. The modes have Bose–Einstein statistics, and the structure is frozen at every temperature. Anharmonicity, the long free paths of sound waves, any electrons' heat and a film's interfaces are left out.", "known_error": "It usually reads low, and it failed its check on changes. For about 35 chalcogenide glasses and films at room temperature, it gave a median of about 0.75 of the measured value, and 0.6 to 1.15 for eight in ten. Most bulk selenides read about 0.7, as did Ge₂Sb₂Te₅, the best-measured film, while one laboratory's films and two Te-rich glasses mostly read high. It followed the changes among bulk Ge–Ga–Se glasses, but among like tellurides it did worse than assuming none. Other temperatures are unchecked, and many such glasses soften or crystallise below 600 K.", "cautions": ["Some of these results are doubtful; see the notes after them."], "at_300_k_w_per_m_k": 0.149, "along_x_y_and_z_at_300_k_w_per_m_k": [0.139, 0.16, 0.148], "by_temperature_w_per_m_k": {"100 K": 0.14, "150 K": 0.145, "200 K": 0.147, "250 K": 0.148, "300 K": 0.149, "400 K": 0.15, "500 K": 0.15, "600 K": 0.15}, "notes_on_the_results": {"cautions": ["In this cell, some interpolated modes away from Γ are imaginary, and are left out."]}}, "run_times": ["r²SCAN+rVV10 relaxation, perturbation theory and Allen–Feldman sums in our DFT code (97 atoms): 1,143 s on 16 vCPUs (AMD EPYC)."]}